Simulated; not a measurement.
{"formula": "Cu2GeS3", "space_group": "Imm2", "property": "core-level shift in X-ray photoemission", "of": {"line": "S 2p", "reference": "2H-TaS₂, in space group 194"}, "method": {"name": "r²SCAN without spin–orbit coupling, with a core electron lifted to the Fermi level on one atom in a supercell of 48 atoms, and the valence electrons relaxed (ΔSCF). Our own script subtracts the reference crystal's result", "program": "VASP 6.6.1", "known_error": "In our tests on 43 lines of metals it missed the measured shifts by 0.3 eV on average, and Pd's and Pt's in intermetallics were about 0.6 too high."}, "notes": ["The sites of S are numbered as the structure lists them, and a value without a site is the mean over its atoms.", "A positive shift is a higher binding energy than the reference's. The initial-state part is from the level's depth in the ground state, and the screening part is positive where the hole is screened less well than in the reference. Satellites, vibrations and surfaces are left out.", "The level's depth is from the crystal's own cell, and the screening part from two runs of the supercell with the same settings, with the hole and without. There the hole's atom is a species of its own, and the others may have softer PAW files.", "The reference was calculated at its measured structure.", "The remaining notes are on the crystal's structure and ground state.", "r²SCAN puts Cu's and Ag's filled d levels too high, so such a compound's gap is typically 0.6 to 1.1 eV too narrow, and can close."], "structure": {"cell": {"a": 3.748, "b": 11.104, "c": 5.277}, "sites": [["Cu", "4d", 0, 0.3334, 0], ["Ge", "2a", 0, 0, 0.0305], ["S", "2b", 0, 0.5, 0.2591], ["S", "4d", 0, 0.1678, 0.2563]], "relaxed_in": "r²SCAN", "starting_structure": "a calculated one from the Materials Project"}, "values": {"binding_energy_from_the_fermi_level_eV": 162.63, "binding_energy_shift_eV": 1.82, "initial_state_part_eV": 1.53, "screening_part_eV": 0.28, "binding_energy_from_the_fermi_level_by_site_eV": {"S1": 162.85, "S2": 162.52}, "binding_energy_shift_by_site_eV": {"S1": 2.04, "S2": 1.71}, "initial_state_part_by_site_eV": {"S1": 1.97, "S2": 1.32}, "screening_part_by_site_eV": {"S1": 0.06, "S2": 0.39}, "counted_from": "the Fermi level", "reference_counted_from": "the Fermi level"}, "ground_state": {"method": "r²SCAN", "program": "our DFT code", "energy_above_hull_meV_per_atom": 11, "magnetic_order": "none"}, "notes_on_the_results": {"notes": ["The supercell has few carriers with which to screen the hole at S2, and its Fermi level rises by 0.3 eV, so the energy may be too high by up to that much."]}, "run_times": {"this_property": ["VASP, r²SCAN ground state with its core levels, 2 runs (6 atoms): 26 s (900 k-points) and 42 s (960 k-points) on 16 vCPUs.", "VASP, r²SCAN ΔSCF core-level binding energy from a ground state and a core-hole run, 3 runs: from 10 min (48 atoms, 32 k-points) to 13 min (54 atoms, 48 k-points) on 16 vCPUs (Intel Xeon), summing to 36 min.", "Together these used 9.8 vCPU-hours.", "Its runs, timed or not, include those on its reference."]}}